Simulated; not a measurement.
{"material": "amorphous SiO₂/largely crystalline HfO₂ with an oxide layer of 75% Sr and 25% Ge", "family": "dipole layers between amorphous silica and largely crystalline hafnia", "design": {"dopant": "Ge", "codopant": "Sr", "share": 75}, "added_cations_1e14_per_cm2": {"Ge": 1.81, "Sr": 5.44}, "method": "Learned potentials made this structure. NEP89 quenched the two films, and PET-MAD relaxed them, and then, with every mass set to 25 u, melted the middle of the stack at 5000 K, held it at 3200 K for 4.5 ps, cooled it to 1400 K in 9 ps and then to 100 K, and relaxed it. r²SCAN at 500 eV (PAW, Γ point, dipole correction) then relaxed it for up to 12 steps, towards 0.12 eV/Å. Atoms tagged 0 stayed where the potentials put them, and those tagged 2 moved as one body. The undoped stacks' and crystalline oxides' values were calculated beforehand in the DFT code, with the same PAW files. A threshold shift is the vacuum step of a blank, which is the same stack with a layer of HfO₂, less this stack's.", "check_against_measurements": "This method missed its check: for six elements, differences between mean shifts were 0.32 V off, where 0.25 was allowed and predicting no change gives 0.44. That supports a large change's direction, and not its size. The other quantities are unchecked. No measured shift was compared for Ge. Measured with Sr alone, in other stacks: the most negative of five caps of unknown dose (Kirsch et al., Applied Physics Letters, 2008), whose shifts were 0.25 to 0.6 V in size (Sivasubramani et al., VLSI Symposium 2007).", "limits": "There is no silicon channel, gate metal or fixed charge, and the layer was put at the interface by hand. The potentials have no explicit long-range electrostatics. PET-MAD's energies favour large dipoles more than r²SCAN's do, so it probably exaggerates differences between layers. The slab's free faces can set its gap. The melt's height is fixed by an assumed volume for each oxide, which the added thickness mostly repeats.", "note": "This is one small glass. Its step scatters from glass to glass by 0.6 to 1.2 V, depending on the layer, so only the mean of many is a prediction. A state's shares are as the DFT code divides it among the atoms, and another division would give other shares.", "zero_of_the_shifts": "The blank only adds HfO₂ to HfO₂, which should shift nothing, yet its vacuum step lies 0.26 ± 0.05 V from that of the stack with no layer, for an unknown cause. So the zero of these shifts is unsure by about that much, and those from the blank were mostly more negative than the measured ones.", "threshold_shift_of_all_cells_V": {"mean": -0.923, "standard_error": 0.083, "cells": 128, "mean_from_the_stack_with_no_layer": -0.659}, "r2SCAN": {"vacuum_step_hafnia_less_silica_eV": -0.831, "slab_gap_eV": 4.225, "highest_filled_state_shares": {"O": 0.94, "Si": 0.0, "Hf": 0.03, "Ge": 0.0, "Sr": 0.02}, "lowest_empty_state_shares": {"O": 0.4, "Si": 0.0, "Hf": 0.6, "Ge": 0.0, "Sr": 0.0}, "threshold_shift_V": -0.859, "largest_force_left_eV_per_angstrom": 0.061, "dopants": {"Ge": {"effective_coordination_number": 4.11, "oxygen_bond_angstrom": 1.793, "share_of_its_oxygens_on_Si": 0.22, "share_of_its_oxygens_on_Hf": 0.67}, "Sr": {"effective_coordination_number": 5.5, "oxygen_bond_angstrom": 2.533, "share_of_its_oxygens_on_Si": 0.56, "share_of_its_oxygens_on_Hf": 0.44}}, "Si_O_Si_bridges": 44, "oxygens_on_one_Si": 8, "O_O_bonds": 0}, "structure_from_the_learned_potentials": {"cell_angstrom": [10.5, 10.5, 29.0], "elements": "O O O O O O O O O Si O O Si Si O Si Si Si O O O O O O O Si O O O O O Si O O O O O O O O O O Si Si Si O Si O O O Si O O O Si Si O O Si Si Si O Si O Si Si O O Si O Si Si O Hf O O O O O O O Hf Hf O O O Hf Hf O Hf O O O Hf Hf O Hf O O O Hf O O O O O O Hf O O O O Hf O O Hf O Hf Hf O O O O Hf O Hf O O O O O Hf O Hf Hf O Hf Hf O Hf O Hf O O Ge O O O O Sr Sr O O O O Sr Sr Sr Ge O O Sr", "tags": "100100010010101110101101110110001101111000110010000000101110111110110000222121121221112121122211111112121211212221111122122112111222221221222122111111111111111111", "positions_angstrom": [[2.68, 2.636, 10.144], [7.977, 2.748, 6.846], [0.426, 9.484, 7.428], [2.58, 9.262, 12.356], [2.584, 2.646, 5.718], [4.185, 0.449, 6.179], [9.515, 9.741, 5.241], [1.657, 5.707, 9.884], [2.039, 4.202, 7.744], [7.746, 1.691, 8.041], [1.296, 1.106, 12.818], [6.371, 1.012, 7.584], [2.617, 1.169, 9.444], [0.568, 9.525, 5.801], [7.442, 6.128, 12.811], [5.352, 5.236, 9.683], [1.806, 5.869, 11.509], [9.56, 9.828, 8.216], [6.391, 10.207, 10.306], [1.297, 8.131, 5.304], [8.499, 6.072, 10.18], [4.139, 0.667, 9.6], [8.597, 4.931, 5.604], [8.072, 8.254, 11.618], [7.486, 2.016, 9.656], [3.458, 3.37, 11.346], [0.085, 3.268, 6.216], [8.883, 7.352, 14.788], [6.031, 6.459, 10.605], [8.351, 9.051, 7.46], [9.152, 0.88, 8.046], [5.559, 10.349, 6.837], [4.941, 0.478, 14.135], [0.052, 9.388, 12.072], [2.138, 6.81, 7.48], [1.62, 0.21, 10.292], [9.597, 9.258, 9.694], [6.381, 1.634, 12.188], [2.387, 4.378, 12.064], [9.245, 4.48, 8.188], [2.243, 1.184, 7.87], [7.773, 6.522, 7.555], [7.516, 6.731, 11.296], [3.797, 8.227, 11.933], [9.147, 3.828, 6.68], [1.614, 5.299, 5.421], [5.3, 1.931, 13.413], [8.038, 7.598, 5.218], [1.598, 0.23, 5.468], [6.657, 4.666, 8.815], [1.607, 3.85, 6.226], [4.051, 5.562, 8.738], [10.165, 6.702, 6.584], [6.602, 9.758, 5.697], [7.147, 1.013, 10.906], [1.216, 6.734, 6.145], [3.982, 2.495, 12.598], [4.978, 8.051, 12.983], [4.996, 9.804, 9.597], [2.69, 1.112, 6.301], [8.284, 5.87, 14.253], [3.186, 6.732, 11.748], [9.174, 9.409, 11.223], [4.252, 8.678, 10.438], [1.425, 10.36, 11.892], [8.066, 5.465, 8.736], [4.78, 4.182, 10.807], [8.5, 0.351, 11.539], [8.619, 6.443, 6.182], [5.19, 9.317, 8.069], [2.451, 5.576, 8.492], [8.099, 9.102, 5.848], [5.55, 3.956, 21.964], [4.08, 7.456, 23.352], [2.784, 2.209, 23.727], [5.094, 7.363, 18.405], [5.227, 9.206, 23.777], [9.373, 5.587, 19.941], [5.52, 8.215, 16.16], [8.079, 3.958, 21.774], [9.218, 4.602, 14.174], [6.666, 5.706, 22.255], [1.416, 2.209, 22.252], [1.59, 2.186, 20.147], [1.784, 3.944, 18.051], [1.675, 5.724, 20.11], [1.417, 9.208, 22.249], [3.526, 7.427, 16.258], [10.478, 2.206, 23.778], [2.986, 0.553, 19.639], [7.844, 7.434, 17.63], [2.785, 9.211, 23.724], [2.784, 5.712, 23.726], [4.08, 0.456, 23.354], [2.971, 3.885, 19.726], [10.46, 2.315, 16.105], [3.399, 7.269, 19.616], [9.374, 9.249, 19.935], [6.939, 5.838, 20.099], [4.046, 2.253, 19.209], [8.075, 0.353, 19.595], [2.83, 7.458, 21.767], [2.934, 1.893, 15.511], [5.225, 5.705, 23.777], [4.541, 5.528, 16.371], [8.034, 5.709, 23.731], [7.249, 2.214, 20.089], [6.208, 6.084, 17.229], [0.3, 3.959, 21.965], [6.867, 9.118, 19.996], [0.301, 7.458, 21.964], [10.478, 9.208, 23.777], [9.331, 7.458, 23.357], [10.283, 8.891, 16.52], [9.81, 0.762, 18.612], [7.932, 4.1, 19.619], [1.674, 9.249, 20.093], [0.328, 5.418, 18.56], [4.079, 3.955, 23.355], [8.08, 0.458, 21.772], [9.629, 3.588, 18.501], [8.036, 2.21, 23.732], [8.082, 7.457, 21.773], [0.587, 2.185, 17.892], [4.174, 9.444, 19.396], [6.667, 2.208, 22.257], [4.165, 5.417, 19.619], [10.041, 5.756, 16.679], [7.179, 0.14, 17.856], [2.83, 0.458, 21.768], [5.552, 0.458, 21.965], [9.333, 0.456, 23.356], [0.301, 0.458, 21.961], [1.415, 5.709, 22.251], [5.674, 9.35, 17.998], [5.227, 2.207, 23.782], [6.668, 9.207, 22.254], [0.365, 9.43, 18.54], [5.554, 7.457, 21.964], [9.33, 3.957, 23.358], [8.036, 9.21, 23.73], [8.42, 7.433, 19.738], [2.827, 3.958, 21.77], [10.477, 5.708, 23.779], [9.402, 7.39, 16.654], [4.65, 0.299, 16.958], [6.853, 4.266, 17.844], [7.055, 5.668, 15.34], [5.812, 2.995, 14.491], [6.653, 9.036, 14.201], [1.119, 3.021, 14.134], [1.786, 0.442, 18.021], [10.22, 7.426, 18.576], [2.734, 6.584, 14.754], [2.865, 9.262, 15.443], [8.334, 3.368, 16.004], [0.894, 7.989, 14.089], [4.799, 5.526, 13.764], [3.638, 0.317, 15.496], [0.582, 6.381, 12.318], [2.358, 7.319, 17.909], [4.726, 2.901, 16.886]]}, "structure_after_r2SCAN": {"cell_angstrom": [10.5, 10.5, 29.0], "elements": "O O O O O O O O O Si O O Si Si O Si Si Si O O O O O O O Si O O O O O Si O O O O O O O O O O Si Si Si O Si O O O Si O O O Si Si O O Si Si Si O Si O Si Si O O Si O Si Si O Hf O O O O O O O Hf Hf O O O Hf Hf O Hf O O O Hf Hf O Hf O O O Hf O O O O O O Hf O O O O Hf O O Hf O Hf Hf O O O O Hf O Hf O O O O O Hf O Hf Hf O Hf Hf O Hf O Hf O O Ge O O O O Sr Sr O O O O Sr Sr Sr Ge O O Sr", "tags": "100100010010101110101101110110001101111000110010000000101110111110110000222121121221112121122211111112121211212221111122122112111222221221222122111111111111111111", "positions_angstrom": [[2.66, 2.674, 10.062], [7.977, 2.748, 6.846], [0.426, 9.484, 7.428], [2.579, 9.285, 12.331], [2.584, 2.646, 5.718], [4.185, 0.449, 6.179], [9.515, 9.741, 5.241], [1.631, 5.682, 9.861], [2.039, 4.202, 7.744], [7.746, 1.691, 8.041], [1.262, 1.157, 12.717], [6.371, 1.012, 7.584], [2.628, 1.177, 9.433], [0.568, 9.525, 5.801], [7.342, 6.069, 12.691], [5.357, 5.252, 9.656], [1.829, 5.857, 11.474], [9.56, 9.828, 8.216], [6.406, 10.185, 10.274], [1.297, 8.131, 5.304], [8.501, 6.088, 10.16], [4.168, 0.717, 9.586], [8.597, 4.931, 5.604], [8.07, 8.253, 11.589], [7.485, 2.018, 9.654], [3.481, 3.36, 11.258], [0.085, 3.268, 6.216], [8.77, 7.401, 14.489], [6.012, 6.518, 10.51], [8.351, 9.051, 7.46], [9.152, 0.88, 8.046], [5.559, 10.349, 6.837], [4.857, 0.533, 14.147], [0.07, 9.371, 12.04], [2.138, 6.81, 7.48], [1.637, 0.198, 10.252], [9.607, 9.225, 9.676], [6.405, 1.526, 12.198], [2.471, 4.39, 12.014], [9.245, 4.48, 8.188], [2.243, 1.184, 7.87], [7.773, 6.522, 7.555], [7.481, 6.754, 11.235], [3.78, 8.253, 11.879], [9.147, 3.828, 6.68], [1.614, 5.299, 5.421], [5.24, 1.9, 13.318], [8.038, 7.598, 5.218], [1.598, 0.23, 5.468], [6.657, 4.666, 8.815], [1.607, 3.85, 6.226], [4.051, 5.562, 8.738], [10.165, 6.702, 6.584], [6.602, 9.758, 5.697], [7.166, 0.985, 10.88], [1.216, 6.734, 6.145], [3.967, 2.362, 12.413], [5.015, 8.086, 12.862], [4.989, 9.829, 9.583], [2.69, 1.112, 6.301], [8.223, 5.858, 14.112], [3.174, 6.767, 11.64], [9.193, 9.387, 11.204], [4.2, 8.717, 10.382], [1.426, 10.374, 11.86], [8.066, 5.465, 8.736], [4.821, 4.178, 10.776], [8.528, 0.337, 11.5], [8.619, 6.443, 6.182], [5.19, 9.317, 8.069], [2.451, 5.576, 8.492], [8.099, 9.102, 5.848], [5.498, 4.05, 21.505], [4.028, 7.55, 22.892], [2.732, 2.303, 23.268], [4.996, 7.488, 18.012], [5.174, 9.3, 23.318], [9.404, 5.708, 19.505], [5.432, 8.532, 15.861], [8.027, 4.051, 21.315], [9.136, 4.578, 13.962], [6.614, 5.8, 21.796], [1.363, 2.303, 21.793], [1.555, 2.274, 19.674], [1.796, 4.051, 17.58], [1.676, 5.81, 19.682], [1.365, 9.302, 21.79], [3.597, 7.494, 15.98], [10.426, 2.3, 23.319], [2.984, 0.619, 19.146], [7.795, 7.467, 17.263], [2.733, 9.305, 23.265], [2.731, 5.806, 23.266], [4.028, 0.55, 22.895], [2.94, 3.966, 19.294], [10.314, 2.318, 15.696], [3.338, 7.347, 19.224], [9.311, 9.384, 19.505], [6.93, 5.935, 19.462], [4.048, 2.355, 18.909], [8.023, 0.473, 19.138], [2.778, 7.552, 21.308], [2.771, 1.996, 15.339], [5.172, 5.799, 23.318], [4.598, 5.599, 16.138], [7.982, 5.803, 23.272], [7.252, 2.308, 19.665], [6.199, 6.02, 17.202], [0.248, 4.052, 21.506], [6.821, 9.228, 19.55], [0.249, 7.552, 21.505], [10.426, 9.302, 23.318], [9.278, 7.551, 22.898], [10.128, 9.072, 16.135], [9.749, 0.936, 18.201], [8.016, 4.15, 19.183], [1.6, 9.354, 19.639], [0.379, 5.574, 18.086], [4.027, 4.049, 22.896], [8.028, 0.552, 21.313], [9.66, 3.747, 18.021], [7.984, 2.304, 23.273], [8.029, 7.55, 21.314], [0.577, 2.297, 17.42], [4.115, 9.452, 19.174], [6.615, 2.302, 21.798], [4.181, 5.47, 19.122], [10.239, 6.02, 16.191], [7.096, 0.273, 17.398], [2.777, 0.552, 21.309], [5.5, 0.552, 21.506], [9.28, 0.55, 22.896], [0.249, 0.552, 21.502], [1.363, 5.803, 21.792], [5.601, 9.471, 17.706], [5.174, 2.301, 23.322], [6.616, 9.301, 21.795], [0.282, 9.594, 18.118], [5.502, 7.551, 21.505], [9.278, 4.051, 22.899], [7.983, 9.304, 23.271], [8.451, 7.531, 19.314], [2.775, 4.052, 21.311], [10.425, 5.802, 23.32], [9.333, 7.523, 16.285], [4.336, 0.432, 16.973], [6.808, 4.126, 17.53], [7.074, 5.639, 15.252], [5.757, 3.048, 14.302], [6.678, 9.199, 14.006], [0.935, 3.216, 13.836], [1.706, 0.53, 17.576], [10.197, 7.569, 18.161], [2.844, 6.638, 14.464], [2.734, 9.325, 15.302], [8.121, 3.188, 15.622], [0.89, 7.938, 13.999], [4.861, 5.54, 13.589], [3.437, 0.4, 15.412], [0.581, 6.268, 12.3], [2.295, 7.299, 17.527], [4.625, 3.038, 16.587]]}, "run_times": ["melt and quench of 2 cells with the learned potential PET-MAD, 64 runs (162 atoms): 2,434 to 6,188 s each on 4 vCPUs (AMD EPYC, Intel Xeon).", "r²SCAN relaxation, 128 runs (162 atoms): 106 to 1,242 s each on 16 vCPUs (AMD EPYC, Intel Xeon).", "HSE06 single point, 4 runs (162 atoms): 413 to 866 s each on 16 vCPUs (AMD EPYC, Intel Xeon)."]}